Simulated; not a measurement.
{"formula": "Cs2AcScTe4", "space_group": "P2/m", "property": "band gap", "method": {"name": "HSE06, without phonons or spin–orbit coupling, but for the values that name the coupling", "program": "dft", "known_error": "In our tests on 150 semiconductors to which it gave 1 to 4 eV, HSE06 missed the measured gap by 0.3 eV on average, and was up to about 1 eV too narrow in ionic ones."}, "notes": ["The change that spin–orbit coupling makes to the gap is from HSE06 made self-consistent with it.", "In our tests on 16 gaps under 4 eV, HSE06 with the coupling was 0.2 eV narrower than measured on average, and it can be 1 eV narrower in an ionic crystal.", "Coordinates of k are in the reciprocal axes of the conventional cell."], "structure": {"cell": {"a": 8.004, "b": 4.592, "c": 9.242, "beta": 106.46}, "sites": [["Cs", "1a", 0, 0, 0], ["Cs", "1e", 0.5, 0.5, 0], ["Sc", "1f", 0, 0.5, 0.5], ["Ac", "1g", 0.5, 0, 0.5], ["Te", "2m", 0.2037, 0, 0.6859], ["Te", "2n", 0.239, 0.5, 0.302]], "relaxed_in": "r²SCAN+rVV10", "starting_structure": "a calculated one from the Alexandria database"}, "values": {"band_gap_eV": 1.91, "gap_type": "direct", "valence_top_at": "Γ", "conduction_bottom_at": "Γ", "least_direct_gap_eV": 1.91, "band_gap_with_spin_orbit_eV": 1.61, "least_direct_gap_with_spin_orbit_eV": 1.61}, "ground_state": {"method": "r²SCAN+rVV10", "program": "dft", "energy_above_hull_meV_per_atom": 48, "band_gap_eV": 1.45, "band_gap_with_spin_orbit_eV": 1.19, "magnetic_order": "none"}, "notes_on_the_results": {"notes": ["The conduction bands are as low at the zone-boundary point k = (0.5, 0.5, −0.5), to within 0.01 eV."]}, "run_times": {"this_property": ["HSE06 single point with band energies (8 atoms, 50 k-points, bands at 7 k-points): 20 s on 32 vCPUs (Intel Xeon).", "HSE06 single point with band energies (8 atoms, 12 k-points, bands at 1 k-point): 6 s on 16 vCPUs (AMD EPYC).", "HSE06+SOC single point with band energies (8 atoms, 12 k-points, bands at 1 k-point): 3.4 min on 32 vCPUs (Intel Xeon).", "Together these used 2.0 vCPU-hours."]}}